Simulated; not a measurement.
{"formula": "C16H16N2O2S2", "space_group": "C2/c", "property": "refractive index and optical absorption", "method": {"name": "r²SCAN+rVV10 by independent particles, moved to HSE06's gap, without excitons, local fields, phonons or spin–orbit coupling", "program": "dft", "known_error": "In our tests on three crystals of molecules or rare-gas atoms the refractive index was 6 to 9% too high, partly because their relaxed cells are denser than the measured ones."}, "notes": ["Local fields, which are strong in a molecule or a molecular ion, would lower the index most along its bonds, and can halve the birefringence, though they hardly changed a carbonate's.", "The onsets rest on HSE06's gap, which is too narrow in such crystals, and leave out excitons, which lower a real edge and so take back much of that error, or reverse it. In our two tests, that gap lay 0.3 and 0.4 eV above the measured edge of absorption.", "Coordinates of k are in the reciprocal axes of the conventional cell.", "The remaining notes are on the crystal's structure and ground state.", "In a crystal of molecules, the gap in r²SCAN+rVV10 was typically 35 to 45% narrower than by G₀W₀ in our tests."], "values": {"refractive_index_at_long_wavelengths": 1.79, "electronic_permittivity": 3.19, "refractive_index_at_589_nm": 1.83, "refractive_index_at_589_nm_by_polarisation": {"along b": 1.76, "nearly perpendicular to the ab plane": 1.8, "at 7° from a": 1.93}, "birefringence_at_long_wavelengths": 0.149, "birefringence_at_589_nm": 0.169, "abbe_number": 26, "onset_of_direct_absorption_at_1_per_μm_eV": 4.83, "onset_above_band_gap_eV": 0.02, "onset_of_direct_absorption_at_10_per_μm_eV": 4.85, "direct_absorption_at_589_nm_per_μm": 0, "efficiency_of_an_ideal_solar_cell_0.5_μm_thick_by_direct_absorption_percent": 0.0}, "structure": {"cell": {"a": 15.306, "b": 9.426, "c": 11.113, "beta": 107.65}, "sites": [["C", "8f", 0.0413, 0.1321, 0.1165], ["C", "8f", 0.1095, 0.2653, 0.9816], ["C", "8f", 0.1314, 0.4493, 0.2849], ["C", "8f", 0.1556, 0.4419, 0.7167], ["C", "8f", 0.1917, 0.4066, 0.4002], ["C", "8f", 0.1988, 0.0788, 0.1222], ["C", "8f", 0.2229, 0.0293, 0.5531], ["C", "8f", 0.2405, 0.3762, 0.7634], ["H", "8f", 0.0386, 0.2844, 0.9268], ["H", "8f", 0.066, 0.3961, 0.2482], ["H", "8f", 0.1087, 0.407, 0.6273], ["H", "8f", 0.1486, 0.2333, 0.9189], ["H", "8f", 0.1395, 0.3623, 0.031], ["H", "8f", 0.1745, 0.0622, 0.4644], ["H", "8f", 0.1714, 0.3223, 0.4524], ["H", "8f", 0.2399, 0.21, 0.2875], ["O", "8f", 0.0287, 0.202, 0.4128], ["N", "8f", 0.1129, 0.1506, 0.0714], ["S", "8f", 0.0602, 0.0155, 0.7299]], "relaxed_in": "r²SCAN+rVV10", "starting_structure": "a measured one from the Crystallography Open Database"}, "ground_state": {"method": "r²SCAN+rVV10", "program": "dft", "energy_above_hull_meV_per_atom": 189, "magnetic_order": "none"}, "notes_on_the_results": {"notes": ["Every transition is moved up by 0.88 eV, which makes the least direct gap 4.83 eV, as in HSE06. The band gap in HSE06 is 4.81 eV, and without phonons nothing is absorbed between the two.", "The transition across r²SCAN+rVV10's least direct gap, at a point near k = (0.42, 0.06, 0.25), is forbidden or nearly so: its Kane energy 2|p|²/m is under 0.01 eV. The first transition at that point whose mean Kane energy is 1 eV or more lies 0.90 eV higher. But absorption is strong just above that gap, so the transition across the least direct gap doesn't describe the edge.", "Some polarisation reaches 1 per μm at 4.83 eV, and at 5.19 eV all of them do, a spread of 0.35 eV. The first polarisation lies at 5° from a and the last along b, 90° apart.", "Up to 12 eV, the mean ε₂, smoothed by 0.1 eV, has peaks of 1.6 at 5.0 eV, 5.5 at 6.1 eV, 2.0 at 8.3 eV and 1.9 at 9.2 eV.", "The remaining notes are on the crystal's structure and ground state.", "Its volume ends 8% smaller than in the measured structure from which it began. The calculation leaves out thermal and zero-point expansion."]}, "run_times": {"this_property": ["HSE06 single point with band energies (76 atoms, 9 k-points, bands at 9 k-points): 54 s on 16 vCPUs (Intel Xeon).", "r²SCAN+rVV10 single point with independent-particle optics (76 atoms, 24 k-points, 12-point k-mesh for the optics, 298 bands, k·p interpolation between the k-points): 31 s on 16 vCPUs (AMD EPYC).", "r²SCAN+rVV10 single point with independent-particle optics (76 atoms, 24 k-points, 1 k-point for the optics, 115 empty bands): 70 s on 16 vCPUs (Intel Xeon).", "Together these used 41 vCPU-minutes."]}}